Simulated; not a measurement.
{"formula": "BaLaAuS3", "space_group": "Pnma", "property": "effective masses", "method": {"name": "r²SCAN+rVV10 without spin–orbit coupling or phonons, as the bare bands' conductivity masses, averaged over each edge's carriers at 300 K", "program": "The DFT code and BoltzTraP2 26.3.1", "known_error": "In our tests against HSE06 with spin–orbit coupling, r²SCAN's mean masses were 8% off for the electrons of 12 semiconductors and 13% off for the holes of nine, which were mostly too light."}, "notes": ["A carrier's mass is the harmonic mean over directions.", "The distance to the next band is the least at one k-point, among the states within 0.1 eV of the edge.", "Spin–orbit coupling on its heavy atoms can change the masses markedly.", "The remaining notes are on the crystal's structure and ground state.", "The gap in r²SCAN+rVV10 is typically 20 to 30% too narrow, by our tests."], "structure": {"cell": {"a": 10.695, "b": 4.205, "c": 13.652}, "sites": [["Ba", "4c", 0.2409, 0.25, 0.003], ["La", "4c", 0.4952, 0.25, 0.7537], ["Au", "4c", 0.2544, 0.25, 0.284], ["S", "4c", 0.0679, 0.25, 0.393], ["S", "4c", 0.247, 0.25, 0.6713], ["S", "4c", 0.4457, 0.25, 0.3885]], "relaxed_in": "r²SCAN+rVV10", "starting_structure": "a calculated one from the Open Quantum Materials Database"}, "values": {"electron_mass_mₑ": 1.1, "electron_masses_by_direction_mₑ": {"along b": 0.67, "along a": 1.4, "along c": 1.7}, "electron_density_of_states_mass_mₑ": 1.2, "effective_density_of_conduction_states_at_300_K_per_cm3": 3.5e+19, "conduction_bottom_at": "Γ", "distance_to_the_next_conduction_band_eV": 0.01, "hole_mass_mₑ": 0.97, "hole_masses_by_direction_mₑ": {"along b": 0.53, "along a": 1.5, "along c": 1.8}, "hole_density_of_states_mass_mₑ": 1.0, "effective_density_of_valence_states_at_300_K_per_cm3": 2.5e+19, "valence_top_at": "Γ", "distance_to_the_next_valence_band_eV": 0.02}, "ground_state": {"method": "r²SCAN+rVV10", "program": "dft", "energy_above_hull_meV_per_atom": 27, "magnetic_order": "none"}, "run_times": {"this_property": ["r²SCAN+rVV10 single point with band energies, 6 runs (24 atoms, 20 k-points): from 15 s (bands at 24 k-points) to 83 s (bands at 320 k-points) on 16 vCPUs (AMD EPYC), summing to 4.8 min.", "BoltzTraP2, band interpolation and Boltzmann transport (24 atoms, 13 bands, 411 irreducible k-points): 9 s on 4 vCPUs (AMD EPYC).", "Together these used 78 vCPU-minutes."]}}